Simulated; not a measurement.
{"formula": "BaCoRhO6", "space_group": "P1", "property": "a calculation that gave no result", "of": {"calculation": "the phonons' Boltzmann equation", "settings": {"functional": "r2SCAN+U", "temperature": 300, "grain": 100}}, "method": {"name": "the phonons' Boltzmann equation, for the crystal as relaxed in r²SCAN+U (U = 2.3 eV on Co)", "program": "dft"}, "notes": ["The remaining notes are on the crystal's structure and ground state.", "The crystal's structure is within 0.1 Å of space group P312.", "r²SCAN+U can choose the wrong magnetic order, or give one to a crystal that really has none.", "With a U, an order of the d orbitals can distort a crystal far more than it really does."], "caution": "The crystal's structure or ground state is in some doubt; see the notes after the results.", "structure": {"cell": {"a": 4.994, "b": 5.038, "c": 5.786, "alpha": 89.84, "beta": 89.55, "gamma": 60.61}, "sites": [["Ba", "1a", 0, 0, 0], ["Co", "1a", 0.3301, 0.3272, 0.5013], ["Rh", "1a", 0.6652, 0.6685, 0.5013], ["O", "1a", 0.0071, 0.6154, 0.3177], ["O", "1a", 0.0115, 0.3771, 0.6843], ["O", "1a", 0.3742, 0.0157, 0.3205], ["O", "1a", 0.3749, 0.6124, 0.6815], ["O", "1a", 0.6132, 0.0041, 0.687], ["O", "1a", 0.6191, 0.3737, 0.323]], "relaxed_in": "r²SCAN+U (U = 2.3 eV on Co)", "starting_structure": "a calculated one from the Alexandria database"}, "ground_state": {"method": "r²SCAN+U", "program": "dft", "energy_above_hull_meV_per_atom": 93, "magnetic_order": "antiferromagnetic"}, "notes_on_the_results": {"notes": ["The conductivity isn't settled, since in 8 of the 71 pairs of displaced supercells the electrons settled with other magnetic moments than the crystal's at rest.", "The remaining notes are on the crystal's structure and ground state.", "The crystal's relaxation began in space group P312 with 9 atoms in the primitive cell, and didn't keep that symmetry.", "The crystal has moments on Rh, which has no U, and in our tests on such compounds the gap in r²SCAN+U was typically a third of HSE06's.", "The ground state leaves out spin–orbit coupling, which is strong on Rh, and can change or remove the moments, and with them the order and any gap."]}, "run_times": {"this_calculation": ["Drawing of randomly displaced supercells: 3 s on 4 vCPUs (AMD EPYC).", "r²SCAN+U single point, 146 runs (spin-polarised): from 51 s (54 atoms, 30 k-points) to 14 min (90 atoms, 24 k-points) on 16 vCPUs, summing to 8.1 h.", "Together these used 130 vCPU-hours."]}}